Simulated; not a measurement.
{"material": "amorphous Si₀.₇Mg₀.₃O₁.₇ on 4H-SiC", "family": "amorphous insulators on GaN and silicon carbide", "design": {"channel": "4H-SiC", "host": "Si", "guest": "Mg", "share": 0.3, "nitrogen": 0}, "what": "one cell of amorphous Si₀.₇Mg₀.₃O₁.₇", "formula": "Mg13O75Si31", "method": "Quenched from the melt with the learned potential PET-MAD, which also gave the vibrations, and relaxed with its cell in r²SCAN (our DFT code). The gap with vibrations is from one snapshot, so its difference from the gap at rest is noisy. A gap is at Γ. It passes over one filled level for every 20 anions, and up to as many empty ones that are spread over fewer than ten atoms. The optical permittivity is from r²SCAN in VASP.", "check_against_measurements": {"summary": "Barriers for holes were compared with 18 photoemission values from three groups, mostly of simple oxides on GaN. A change of insulator within one group's values was 0.63 eV off, against 1.03 eV for predicting no change, but among the metal oxides alone it was hardly better than predicting no change. Barriers for electrons failed the same check (1.6 eV off, no better than no change), and oxynitrides, the interface's own dipole and the other properties are unchecked.", "properties": {"barrier for holes": {"bar": "missed, with an error in a change of 0.63 eV, where 0.5 was allowed and predicting no change gives 1.03", "least_change_taken_as_resolved": "0.65 eV"}}, "failed": {"barrier for electrons": "an error in a change of 1.63 eV, against a bar of 0.50 and 1.60 for predicting no change"}}, "known_limit": "Against 12 measured cases on GaN and SiC, ten of this method's conduction edges were within about 0.8 eV, as often high as low. MgO's was about 3 eV too low, and that of an oxide of Al and Ti 1.5 eV too high. So a change in the barrier for electrons between insulators was no better than predicting none.", "caveats": ["By our own rule, a cell is partly crystallised if its cations' strongest Bragg peak is over half a perfect crystal's. Glassy ones have 0.15 to 0.4 of it, and some lie between.", "The hybrid's gaps of these glasses can miss those of real films by about 2 eV either way. Silica's is 9.9 eV against a measured 8.9 (Afanas'ev and Stesmans, 2000), and MgO's barriers on GaN are 2.3 eV for holes and 0.1 for electrons, against a measured 1.2 and 2.8 (Supardan and colleagues, 2019)."], "quench_ps": 13.8, "partly_crystallised": false, "density_g_cm3": 2.338, "optical_permittivity_zz": 2.221, "gap_ev": {"r2scan": 4.66, "hse06": 5.754, "dielectric_dependent_pbe0": 8.531, "dielectric_dependent_pbe0_with_vibrations": 8.259}, "cations": {"Mg": {"anions_around": 4.231, "median_bond_angstrom": 2.013}, "Si": {"anions_around": 4.032, "median_bond_angstrom": 1.622}}, "largest_force_left_ev_angstrom": 0.037, "structure_from_learned_potential": {"lattice_angstrom": [[11.934, 0.0, 0.0], [0.0, 11.934, 0.0], [0.0, 0.0, 11.934]], "sites_fractional": [["O", 0.6758, 0.1596, 0.4643], ["Si", 0.8042, 0.1756, 0.4132], ["Si", 0.9782, 0.0002, 0.4889], ["Mg", 0.583, 0.1385, 0.3107], ["Si", 0.4081, 0.132, 0.1216], ["O", 0.9495, 0.4612, 0.9333], ["O", 0.7935, 0.2496, 0.2866], ["O", 0.7346, 0.3369, 0.1044], ["O", 0.7377, 0.2561, 0.9043], ["Si", 0.7801, 0.8042, 0.1519], ["O", 0.5817, 0.2963, 0.2721], ["Si", 0.6993, 0.3425, 0.2385], ["O", 0.7958, 0.0551, 0.9729], ["O", 0.7179, 0.2106, 0.6798], ["Si", 0.4744, 0.6016, 0.0926], ["Si", 0.571, 0.7191, 0.4376], ["O", 0.3405, 0.3581, 0.9165], ["Mg", 0.1697, 0.6726, 0.6179], ["O", 0.8918, 0.5126, 0.4782], ["Si", 0.2944, 0.4902, 0.5663], ["O", 0.2646, 0.9848, 0.4026], ["O", 0.9612, 0.3771, 0.3], ["O", 0.66, 0.469, 0.6037], ["O", 0.5289, 0.0813, 0.1547], ["O", 0.5106, 0.1432, 0.612], ["O", 0.6222, 0.8392, 0.4699], ["Si", 0.6483, 0.1313, 0.6033], ["O", 0.2644, 0.7964, 0.6773], ["Si", 0.0746, 0.437, 0.2401], ["O", 0.4305, 0.4867, 0.5839], ["O", 0.1778, 0.3731, 0.3037], ["O", 0.5693, 0.656, 0.5581], ["Si", 0.5475, 0.539, 0.6251], ["O", 0.7347, 0.4703, 0.2708], ["O", 0.8119, 0.8191, 0.0069], ["O", 0.3279, 0.0981, 0.2279], ["O", 0.9893, 0.9572, 0.3606], ["O", 0.4776, 0.0402, 0.3907], ["Mg", 0.2679, 0.1992, 0.9107], ["Si", 0.8557, 0.9387, 0.937], ["O", 0.9286, 0.2518, 0.0094], ["O", 0.9302, 0.1419, 0.8285], ["Si", 0.2101, 0.0782, 0.4845], ["Si", 0.1717, 0.3231, 0.431], ["Si", 0.8475, 0.5078, 0.8562], ["O", 0.4614, 0.775, 0.7806], ["Mg", 0.7689, 0.3499, 0.6351], ["Mg", 0.1404, 0.8691, 0.7608], ["Si", 0.6864, 0.3592, 0.9791], ["O", 0.6014, 0.5841, 0.139], ["O", 0.4129, 0.6902, 0.1714], ["O", 0.0547, 0.3598, 0.4908], ["O", 0.0555, 0.3751, 0.115], ["Mg", 0.7973, 0.5682, 0.5917], ["O", 0.5369, 0.5714, 0.7589], ["O", 0.1242, 0.122, 0.956], ["Si", 0.6947, 0.5951, 0.2375], ["Mg", 0.5251, 0.9155, 0.1337], ["O", 0.213, 0.915, 0.0562], ["O", 0.8322, 0.724, 0.6095], ["O", 0.0376, 0.7581, 0.7069], ["O", 0.6521, 0.729, 0.8669], ["Mg", 0.9273, 0.2505, 0.1821], ["Mg", 0.7499, 0.8667, 0.5743], ["O", 0.4461, 0.7272, 0.3875], ["Si", 0.3235, 0.9382, 0.9864], ["Si", 0.3931, 0.1037, 0.6713], ["O", 0.6593, 0.8473, 0.17], ["O", 0.2705, 0.3662, 0.5121], ["O", 0.297, 0.1161, 0.5776], ["O", 0.44, 0.8799, 0.0074], ["O", 0.2381, 0.751, 0.3041], ["O", 0.9886, 0.9605, 0.9446], ["Si", 0.9621, 0.7674, 0.5944], ["O", 0.8184, 0.873, 0.8215], ["Si", 0.3684, 0.0046, 0.3192], ["Mg", 0.2333, 0.4259, 0.8202], ["O", 0.1227, 0.3367, 0.8978], ["O", 0.4774, 0.6392, 0.9617], ["O", 0.9741, 0.0866, 0.1817], ["O", 0.7331, 0.4736, 0.9234], ["O", 0.2933, 0.9125, 0.8502], ["Si", 0.5278, 0.6764, 0.8433], ["O", 0.3553, 0.1566, 0.7837], ["Mg", 0.0959, 0.0168, 0.0837], ["Mg", 0.5262, 0.9591, 0.5276], ["O", 0.0764, 0.5663, 0.2504], ["Si", 0.8436, 0.178, 0.9258], ["O", 0.0969, 0.0184, 0.7551], ["Si", 0.9334, 0.3952, 0.4381], ["O", 0.5536, 0.3598, 0.9763], ["O", 0.419, 0.9611, 0.6693], ["O", 0.8795, 0.887, 0.1908], ["O", 0.9191, 0.901, 0.5629], ["Si", 0.365, 0.7573, 0.2804], ["O", 0.2344, 0.5138, 0.6887], ["O", 0.4031, 0.89, 0.2514], ["Si", 0.0444, 0.0699, 0.8613], ["O", 0.6514, 0.6521, 0.3514], ["O", 0.1009, 0.0202, 0.5374], ["O", 0.3505, 0.0793, 0.0071], ["O", 0.6662, 0.998, 0.6135], ["Si", 0.7805, 0.7528, 0.8788], ["O", 0.4096, 0.4826, 0.0918], ["O", 0.2401, 0.5879, 0.4916], ["Mg", 0.1344, 0.6553, 0.3739], ["O", 0.8568, 0.6456, 0.8653], ["O", 0.8379, 0.3031, 0.4788], ["Si", 0.4249, 0.3687, 0.0197], ["O", 0.7959, 0.6736, 0.1846], ["O", 0.1745, 0.1886, 0.4153], ["O", 0.8473, 0.4698, 0.7281], ["Si", 0.9052, 0.0001, 0.2629], ["O", 0.7955, 0.0558, 0.321], ["Si", 0.3632, 0.858, 0.7436], ["Si", 0.0223, 0.3577, 0.9816], ["O", 0.3976, 0.2643, 0.102], ["O", 0.9017, 0.1115, 0.4904], ["O", 0.0454, 0.7169, 0.5019]]}, "structure_after_r2scan": {"lattice_angstrom": [[12.016, 0.065, 0.062], [0.065, 11.972, -0.061], [0.062, -0.061, 11.786]], "sites_fractional": [["O", 0.6754, 0.1588, 0.4624], ["Si", 0.8042, 0.1731, 0.4114], ["Si", 0.9781, 0.9995, 0.4928], ["Mg", 0.574, 0.1472, 0.3161], ["Si", 0.4081, 0.1354, 0.1223], ["O", 0.9438, 0.4587, 0.936], ["O", 0.7929, 0.2482, 0.2831], ["O", 0.7205, 0.3331, 0.1015], ["O", 0.7399, 0.2569, 0.8998], ["Si", 0.7802, 0.8047, 0.1531], ["O", 0.5822, 0.303, 0.2825], ["Si", 0.6983, 0.3425, 0.2389], ["O", 0.7967, 0.0559, 0.9743], ["O", 0.7116, 0.2142, 0.6794], ["Si", 0.4768, 0.6022, 0.0906], ["Si", 0.5712, 0.7206, 0.4369], ["O", 0.3329, 0.3575, 0.918], ["Mg", 0.1717, 0.6724, 0.6184], ["O", 0.889, 0.5101, 0.4775], ["Si", 0.2957, 0.4896, 0.5659], ["O", 0.2634, 0.986, 0.4032], ["O", 0.9629, 0.373, 0.2995], ["O", 0.66, 0.4715, 0.5986], ["O", 0.5281, 0.0855, 0.1566], ["O", 0.5091, 0.1412, 0.6082], ["O", 0.6282, 0.8366, 0.4717], ["Si", 0.6466, 0.1321, 0.6026], ["O", 0.266, 0.7956, 0.6768], ["Si", 0.0747, 0.4344, 0.2397], ["O", 0.4307, 0.4845, 0.5824], ["O", 0.1774, 0.3713, 0.3039], ["O", 0.5628, 0.6567, 0.557], ["Si", 0.5462, 0.5389, 0.622], ["O", 0.7385, 0.4698, 0.2661], ["O", 0.8094, 0.8213, 0.0066], ["O", 0.3284, 0.1035, 0.231], ["O", 0.9908, 0.9531, 0.3635], ["O", 0.4762, 0.039, 0.3908], ["Mg", 0.2643, 0.1982, 0.911], ["Si", 0.8561, 0.939, 0.9364], ["O", 0.9258, 0.2514, 0.0125], ["O", 0.9316, 0.1405, 0.8289], ["Si", 0.2078, 0.0794, 0.4869], ["Si", 0.1704, 0.3229, 0.4325], ["Si", 0.8434, 0.5069, 0.8586], ["O", 0.4642, 0.7766, 0.7757], ["Mg", 0.7654, 0.3512, 0.6337], ["Mg", 0.1438, 0.8676, 0.7673], ["Si", 0.6806, 0.3579, 0.9741], ["O", 0.6028, 0.5822, 0.1352], ["O", 0.4149, 0.6901, 0.1723], ["O", 0.0532, 0.3602, 0.4929], ["O", 0.0584, 0.373, 0.1127], ["Mg", 0.7977, 0.5694, 0.5939], ["O", 0.5374, 0.5716, 0.7576], ["O", 0.1221, 0.1216, 0.9601], ["Si", 0.6953, 0.5934, 0.2338], ["Mg", 0.5289, 0.9197, 0.1346], ["O", 0.2183, 0.9129, 0.0555], ["O", 0.8355, 0.7242, 0.6149], ["O", 0.04, 0.7589, 0.7122], ["O", 0.6537, 0.732, 0.8606], ["Mg", 0.9325, 0.244, 0.1854], ["Mg", 0.7527, 0.8672, 0.5781], ["O", 0.4478, 0.7386, 0.3884], ["Si", 0.3285, 0.9398, 0.9864], ["Si", 0.3931, 0.1026, 0.6699], ["O", 0.6609, 0.8504, 0.1752], ["O", 0.2687, 0.3656, 0.5135], ["O", 0.2947, 0.1179, 0.5794], ["O", 0.446, 0.8846, 0.0059], ["O", 0.2397, 0.7516, 0.3054], ["O", 0.9883, 0.9591, 0.9445], ["Si", 0.9645, 0.7673, 0.5993], ["O", 0.8204, 0.8727, 0.8193], ["Si", 0.3671, 0.0067, 0.3194], ["Mg", 0.227, 0.4247, 0.8199], ["O", 0.1158, 0.3327, 0.8917], ["O", 0.4799, 0.6445, 0.9604], ["O", 0.9796, 0.0816, 0.1839], ["O", 0.7282, 0.474, 0.9244], ["O", 0.2977, 0.914, 0.8494], ["Si", 0.5303, 0.6793, 0.8402], ["O", 0.3581, 0.1546, 0.786], ["Mg", 0.1008, 0.0138, 0.0853], ["Mg", 0.5304, 0.9586, 0.5253], ["O", 0.0754, 0.5632, 0.2524], ["Si", 0.8432, 0.178, 0.9265], ["O", 0.1021, 0.0169, 0.7576], ["Si", 0.9325, 0.3927, 0.4385], ["O", 0.5486, 0.3569, 0.9625], ["O", 0.4189, 0.9604, 0.6643], ["O", 0.8811, 0.8839, 0.1915], ["O", 0.9216, 0.9006, 0.5685], ["Si", 0.3655, 0.7612, 0.2803], ["O", 0.2352, 0.5157, 0.6899], ["O", 0.3999, 0.893, 0.2474], ["Si", 0.0447, 0.0689, 0.8635], ["O", 0.6486, 0.6496, 0.3491], ["O", 0.0993, 0.0227, 0.5403], ["O", 0.3494, 0.081, 0.0088], ["O", 0.6675, 0.9997, 0.6138], ["Si", 0.7809, 0.7539, 0.8771], ["O", 0.4124, 0.4844, 0.0874], ["O", 0.2426, 0.5862, 0.4897], ["Mg", 0.1374, 0.6542, 0.373], ["O", 0.855, 0.6442, 0.8688], ["O", 0.8387, 0.3003, 0.4774], ["Si", 0.4235, 0.369, 0.0154], ["O", 0.7943, 0.6733, 0.1813], ["O", 0.1721, 0.1886, 0.4167], ["O", 0.8443, 0.4693, 0.7284], ["Si", 0.9096, 0.9961, 0.2641], ["O", 0.8005, 0.0552, 0.3202], ["Si", 0.3649, 0.8582, 0.7401], ["Si", 0.0183, 0.3554, 0.9807], ["O", 0.4006, 0.2673, 0.1023], ["O", 0.8989, 0.109, 0.4934], ["O", 0.0463, 0.715, 0.5042]]}, "run_times": ["r²SCAN and HSE06 on the channel's crystal in our DFT code (8 atoms): 8 s on 16 vCPUs (Intel Xeon).", "melt, quench and vibrations of the glass with PET-MAD, 6 runs (119 atoms): 2,478 to 2,575 s each on 4 vCPUs (AMD EPYC).", "r²SCAN relaxation of the glass in our DFT code, 6 runs (119 atoms): 84 to 289 s each on 16 vCPUs (AMD EPYC).", "levels of the glass in our DFT code, once with HSE06 and twice with dielectric-dependent PBE0, 6 runs (119 atoms): 257 to 471 s each on 16 vCPUs (AMD EPYC, Intel Xeon).", "melt and quench of the insulator on the channel with PET-MAD, 10 runs (288 atoms): 910 to 1,775 s each on 16 vCPUs (AMD EPYC, Intel Xeon).", "r²SCAN relaxation of the stack in our DFT code, 10 runs (384 atoms): 166 to 439 s each on 16 vCPUs (AMD EPYC, Intel Xeon)."]}